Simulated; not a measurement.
{"formula": "SrGeTeO6", "space_group": "P312", "property": "point defect", "of": {"defect": "N on O's site"}, "method": {"name": "r²SCAN supercell at one k-point, searched from several starting structures in PBEsol, corrected for its size, and set against HSE06's band edges", "program": "VASP 6.6.1, with our DFT code for the band edges and the permittivity, and pydefect 0.10.1 for the correction", "known_error": "Twenty-four acceptors' levels were 0.26 eV from measured ones on average, and mostly too deep; formation energies were 0.5 eV off for Schottky and Frenkel pairs, nearly all in halides, and a like calculation of neutral oxygen vacancies was 0.8 eV off."}, "notes": ["Charges from +3 to −1 were calculated, in a supercell of 72 atoms whose images lie 10.2 Å apart. There, at one mean-value k-point, away from Γ, VASP relaxed 17 defect structures with PBEsol, and then, with r²SCAN, the best at each charge that the defect held. A relaxation stops, often at its first step in the second functional, once it is predicted to gain under 4 meV more in the first or 8 meV in the second, and that gain is counted. One that runs out of steps may have up to 50 meV left. The size correction (after Kumagai and Oba) uses a static permittivity of 6.9 to 10.1 by axis.", "N₂ and O₂ are taken as no richer than at 1000 K and 1 bar, and all else is at 0 K.", "The remaining notes are on the crystal's structure and ground state.", "The gap in r²SCAN is typically 20 to 30% too narrow, by our tests."], "caution": "Some of these results are doubtful; see the notes after them.", "values": {"host_band_gap_eV": 5.13, "stable_charges": null, "transition_levels": [{"charges": "+3/+2", "above_valence_band_eV": 0.49, "below_conduction_band_eV": 4.64}, {"charges": "+2/+1", "above_valence_band_eV": null, "below_conduction_band_eV": null}, {"charges": "+1/0", "above_valence_band_eV": null, "below_conduction_band_eV": null}, {"charges": "0/-1", "above_valence_band_eV": 3.14, "below_conduction_band_eV": 1.99}], "formation_energy_with_fermi_level_at_valence_band_top_eV": {"+3": 0.83, "+2": 1.32, "+1": null, "0": 4.06, "-1": 7.2}, "formation_energy_with_fermi_level_in_mid_gap_eV": 4.06, "growth_for_these_energies": {"favours_the_defect": "most", "chemical_potentials_from_elements_at_0_K_eV": {"N": -1.03, "O": -1.65}, "in_equilibrium_with": ["N₂ gas at 1000 K and 1 bar", "solid SrGe₄O₉ from the Materials Project", "solid Sr₃Te₄O₁₁ from the Materials Project"]}, "unpaired_electrons": {"+3": 0, "+2": 1, "+1": 0, "0": 1, "-1": 0}, "capture_of_a_carrier": {"charge_before": -1, "captures": "hole", "zero_phonon_line_eV": 3.14, "relaxation_energy_eV": 1.21, "mean_phonon_energy_meV": 60, "huang_rhys_factor": 20.2, "classical_barrier_to_nonradiative_capture_eV": 0.77, "emission_peak_if_radiative_eV": 1.93, "emission_width_at_300_K_eV": 0.7}}, "structure": {"cell": {"a": 5.079, "c": 5.442}, "sites": [["Sr", "1a", 0, 0, 0], ["Ge", "1d", "1/3", "2/3", 0.5], ["Te", "1f", "2/3", "1/3", 0.5], ["O", "6l", 0.004, 0.3823, 0.6977]], "relaxed_in": "r²SCAN", "starting_structure": "a measured one from the Crystallography Open Database"}, "ground_state": {"method": "r²SCAN", "program": "our DFT code", "energy_above_hull_meV_per_atom": 0, "magnetic_order": "none"}, "notes_on_the_results": {"notes": ["Aligned by the mean electrostatic potential, HSE06's valence-band top lies 0.84 eV below r²SCAN's, and its conduction-band bottom 0.33 eV above r²SCAN's, whose gap is 3.96 eV with the supercell's settings. These values leave out spin–orbit coupling, which hardly changes the ground state's gap. Unless it is said below, a deep level stays put while those edges move, so its depth changes by that edge's shift.", "At a charge of −1, it has 1 Ge at 1.87 Å, 1 Te at 1.91 Å and 1 Sr at 2.48 Å, where O had 1 Ge at 1.90 Å, 1 Te at 1.93 Å and 1 Sr at 2.54 Å. At a charge of 0, with one unpaired electron and 81% of the atoms' spin on one N, it has 1 Ge at 1.94 Å, 1 Te at 2.01 Å and 1 Sr at 2.59 Å, where O had 1 Ge at 1.90 Å, 1 Te at 1.93 Å and 1 Sr at 2.54 Å. At a charge of +2, with one unpaired electron and 74% of the atoms' spin on one O and one N, it has 1 O at 1.22 Å and 1 Ge at 2.04 Å, where O had 1 Ge at 1.90 Å, 1 Te at 1.93 Å and 1 Sr at 2.54 Å (of which 1 Sr is now 5.02 Å away and 1 Te is now 2.24 Å away), and lies 2.4 Å off the site, and one O atom has moved 1.2 Å away from the defect's site. At a charge of +3, it has 1 O at 1.19 Å and 1 Ge at 2.04 Å, where O had 1 Ge at 1.90 Å, 1 Te at 1.93 Å and 1 Sr at 2.54 Å (of which 1 Sr is now 4.70 Å away and 1 Te is now 2.21 Å away), and lies 2.2 Å off the site, and one O atom has moved 1.0 Å away from the defect's site.", "At a charge of −1 the defect can capture a hole from the valence-band top, which frees 3.14 eV. The atoms then move, by 2.7 amu^½ Å in mass-weighted distance, and give 1.21 eV to phonons, so the emission peaks at 1.93 eV. Of that relaxation, 0.41 eV is the correction for the cell's size, mostly for the ions' polarisation beyond it. The motion and its forces are only those within the cell. By the forces that set off that motion, the phonons' mean energy is 60 meV, and so the Huang–Rhys factor is 20. That makes the band 0.63 eV wide at half its height in the cold, and 0.70 eV at 300 K. The two states' parabolas cross 0.77 eV up, which is the classical barrier to capture without light. Any error in HSE06's gap passes into these energies. Stiff modes rule the phonons' mean energy, so the Huang–Rhys factor is a lower bound. The hole is taken from its band's edge, though by this method it first traps itself in this crystal, by 0.89 eV, which would lower the zero-phonon line by as much. In our tests in GaN, this method's emission peaks were 0.15 to 0.9 eV too low.", "The closed shell at a charge of +1 came out unstable beside a stable open one, from whose structure it wasn't started. So a lower form or spin of it may have been missed, and its energy and levels aren't settled.", "These numbers aren't settled, and are only for information. The charges that came out stable are +3, +2, 0 and −1. With the Fermi level at the valence-band top, the formation energy came out at 2.86 eV at a charge of +1. Counted from the valence-band top, the runs put the level (+2/0) at 1.37 eV.", "The size correction reaches 2.1 eV, so the energy at a charge of +3 is less sure. The level (+3/+2) lies inside r²SCAN's own valence band, and would leave the gap if it moved with that edge to HSE06's. By this method, the last hole at a charge of +3 is bound hardly more deeply, if at all, than one that traps itself in the perfect crystal, which gains 0.89 eV with its self-interaction avoided. So it may belong or pass to the host, and that charge may not be stable. Its structure at a charge of +1 isn't described here, and may differ by bonds that are broken or made. At a charge of +2 and +3 it has moved so far that it is really an interstitial beside a vacancy. Only the nearest neighbours are listed, so longer bonds may be left out. HSE06 often makes so wide a gap too narrow, by a few tenths of an eV or, in the widest, by over 2 eV, so levels may lie further from one edge or both than is given, and one just inside the true gap may be missed. The edges' error also passes into the formation energies of charged states, and of those with a shallow or localised carrier."]}, "run_times": {"this_property": ["Our DFT code, r²SCAN single point (9 atoms, 81 k-points): 11 s on 4 vCPUs (AMD EPYC).", "Our DFT code, HSE06 single point with band energies (9 atoms, 4×4×4 k-mesh, bands at 1 k-point): 19 s on 16 vCPUs (AMD EPYC).", "Our DFT code, r²SCAN single point with band energies (9 atoms, 6×6×6 k-mesh, bands at 4 k-points): 11 s on 4 vCPUs (AMD EPYC).", "Our DFT code, r²SCAN DFPT Γ-point phonons, permittivity and Born charges with their ground state (9 atoms, 81 k-points, further k-points of its own for the field's response): 14 s on 16 vCPUs (AMD EPYC).", "pydefect, finite-size charge corrections, 19 runs: 1 to 4 s each on 4 vCPUs (AMD EPYC), summing to 46 s.", "Its runs, timed or not, include those on the perfect crystal, and any on an element, but not those behind its hull of competing phases."]}}